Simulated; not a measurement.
{"material": "amorphous Nb₀.₆Y₀.₄O₁.₈N₀.₂ on 4H-SiC", "family": "amorphous insulators on GaN and silicon carbide", "design": {"channel": "4H-SiC", "host": "Nb", "guest": "Y", "share": 0.4, "nitrogen": 0.1}, "what": "one periodic stack of amorphous Nb₀.₆Y₀.₄O₁.₈N₀.₂ and 4H-SiC(0001), with two interfaces", "formula": "Nb19Y13C120H24N8O67Si120", "method": "Quenched from the melt with the learned potential PET-MAD, and partly relaxed in r²SCAN with the channel's inner planes held. The barriers use this stack's line-up, HSE06 edges for the channel, and dielectric-dependent PBE0 edges for the vibrating glass. The channel is two mirrored halves, whose backs are capped with hydrogen and face each other across a gap.", "check_against_measurements": {"summary": "Barriers for holes were compared with 18 photoemission values from three groups, mostly of simple oxides on GaN. A change of insulator within one group's values was 0.63 eV off, against 1.03 eV for predicting no change, but among the metal oxides alone it was hardly better than predicting no change. Barriers for electrons failed the same check (1.6 eV off, no better than no change), and oxynitrides, the interface's own dipole and the other properties are unchecked.", "properties": {"barrier for holes": {"bar": "missed, with an error in a change of 0.63 eV, where 0.5 was allowed and predicting no change gives 1.03", "least_change_taken_as_resolved": "0.65 eV"}}, "failed": {"barrier for electrons": "an error in a change of 1.63 eV, against a bar of 0.50 and 1.60 for predicting no change"}}, "known_limit": "Against 12 measured cases on GaN and SiC, ten of this method's conduction edges were within about 0.8 eV, as often high as low. MgO's was about 3 eV too low, and that of an oxide of Al and Ti 1.5 eV too high. So a change in the barrier for electrons between insulators was no better than predicting none.", "caveats": ["By our own rule, a cell is partly crystallised if its cations' strongest Bragg peak is over half a perfect crystal's. Glassy ones have 0.15 to 0.4 of it, and some lie between.", "The hybrid's gaps of these glasses can miss those of real films by about 2 eV either way. Silica's is 9.9 eV against a measured 8.9 (Afanas'ev and Stesmans, 2000), and MgO's barriers on GaN are 2.3 eV for holes and 0.1 for electrons, against a measured 1.2 and 2.8 (Supardan and colleagues, 2019)."], "quench_ps": 13.8, "partly_crystallised": false, "strongest_bragg_peak_of_the_cations": 0.458, "barriers_ev": {"electrons": -0.681, "holes": 2.158}, "r2scan_gap_at_one_k_point_ev": 1.594, "largest_force_left_ev_angstrom": 0.112, "structure_from_learned_potential": {"lattice_angstrom": [[9.228, 5.328, 0.0], [-9.228, 5.328, 0.0], [0.0, 0.0, 44.766]], "sites_fractional": [["Si", 0.001, 0.503, 0.6121], ["Si", 0.1686, 0.8318, 0.612], ["Si", 0.0003, 0.0011, 0.6133], ["Si", 0.1614, 0.3305, 0.6127], ["Si", 0.3355, 0.67, 0.612], ["Si", 0.3318, 0.1704, 0.614], ["Si", 0.5031, 0.5045, 0.6136], ["Si", 0.6681, 0.8381, 0.611], ["Si", 0.5005, 0.0015, 0.6135], ["Si", 0.6647, 0.337, 0.6109], ["Si", 0.8363, 0.6714, 0.6111], ["Si", 0.8305, 0.1732, 0.6122], ["C", 0.1681, 0.6668, 0.5977], ["C", 0.3339, 0.0032, 0.5996], ["C", 0.1661, 0.1672, 0.5984], ["C", 0.3327, 0.5004, 0.5997], ["C", 0.5003, 0.8357, 0.598], ["C", 0.4968, 0.3358, 0.5984], ["C", 0.6678, 0.6701, 0.598], ["C", 0.8348, 0.0052, 0.5986], ["C", 0.6636, 0.1678, 0.5979], ["C", 0.8356, 0.5036, 0.5979], ["C", 0.0036, 0.8364, 0.5984], ["C", 0.9991, 0.3364, 0.5982], ["Si", 0.1668, 0.6664, 0.5558], ["Si", 0.3336, 0.0011, 0.5566], ["Si", 0.1667, 0.1666, 0.5563], ["Si", 0.3333, 0.4998, 0.5566], ["Si", 0.4999, 0.8338, 0.5559], ["Si", 0.4986, 0.3335, 0.5562], ["Si", 0.6665, 0.6669, 0.5559], ["Si", 0.8338, 0.0012, 0.5563], ["Si", 0.6657, 0.1662, 0.556], ["Si", 0.8341, 0.5007, 0.5558], ["Si", 0.0009, 0.8342, 0.5561], ["Si", 0.9998, 0.3339, 0.556], ["C", 0.1667, 0.5, 0.542], ["C", 0.3333, 0.8333, 0.542], ["C", 0.1667, 1.0, 0.542], ["C", 0.3333, 0.3333, 0.542], ["C", 0.5, 0.6667, 0.542], ["C", 0.5, 0.1667, 0.542], ["C", 0.6667, 0.5, 0.542], ["C", 0.8333, 0.8333, 0.542], ["C", 0.6667, 1.0, 0.542], ["C", 0.8333, 0.3333, 0.542], ["C", 0.0, 0.6667, 0.542], ["C", 0.0, 0.1667, 0.542], ["Si", 0.1667, 0.5, 0.4997], ["Si", 0.3333, 0.8333, 0.4997], ["Si", 0.1667, 1.0, 0.4997], ["Si", 0.3333, 0.3333, 0.4997], ["Si", 0.5, 0.6667, 0.4997], ["Si", 0.5, 0.1667, 0.4997], ["Si", 0.6667, 0.5, 0.4997], ["Si", 0.8333, 0.8333, 0.4997], ["Si", 0.6667, 1.0, 0.4997], ["Si", 0.8333, 0.3333, 0.4997], ["Si", 0.0, 0.6667, 0.4997], ["Si", 0.0, 0.1667, 0.4997], ["C", 0.1667, 0.6667, 0.4856], ["C", 0.3333, 0.0, 0.4856], ["C", 0.1667, 0.1667, 0.4856], ["C", 0.3333, 0.5, 0.4856], ["C", 0.5, 0.8333, 0.4856], ["C", 0.5, 0.3333, 0.4856], ["C", 0.6667, 0.6667, 0.4856], ["C", 0.8333, 0.0, 0.4856], ["C", 0.6667, 0.1667, 0.4856], ["C", 0.8333, 0.5, 0.4856], ["C", 0.0, 0.8333, 0.4856], ["C", 0.0, 0.3333, 0.4856], ["Si", 0.1667, 0.6667, 0.4434], ["Si", 0.3333, 0.0, 0.4434], ["Si", 0.1667, 0.1667, 0.4434], ["Si", 0.3333, 0.5, 0.4434], ["Si", 0.5, 0.8333, 0.4434], ["Si", 0.5, 0.3333, 0.4434], ["Si", 0.6667, 0.6667, 0.4434], ["Si", 0.8333, 0.0, 0.4434], ["Si", 0.6667, 0.1667, 0.4434], ["Si", 0.8333, 0.5, 0.4434], ["Si", 0.0, 0.8333, 0.4434], ["Si", 0.0, 0.3333, 0.4434], ["C", 1.0, 0.5, 0.4295], ["C", 0.1667, 0.8333, 0.4295], ["C", 0.0, 0.0, 0.4295], ["C", 0.1667, 0.3333, 0.4295], ["C", 0.3333, 0.6667, 0.4295], ["C", 0.3333, 0.1667, 0.4295], ["C", 0.5, 0.5, 0.4295], ["C", 0.6667, 0.8333, 0.4295], ["C", 0.5, 1.0, 0.4295], ["C", 0.6667, 0.3333, 0.4295], ["C", 0.8333, 0.6667, 0.4295], ["C", 0.8333, 0.1667, 0.4295], ["Si", 1.0, 0.5, 0.3872], ["Si", 0.1667, 0.8333, 0.3872], ["Si", 0.0, 0.0, 0.3872], ["Si", 0.1667, 0.3333, 0.3872], ["Si", 0.3333, 0.6667, 0.3872], ["Si", 0.3333, 0.1667, 0.3872], ["Si", 0.5, 0.5, 0.3872], ["Si", 0.6667, 0.8333, 0.3872], ["Si", 0.5, 1.0, 0.3872], ["Si", 0.6667, 0.3333, 0.3872], ["Si", 0.8333, 0.6667, 0.3872], ["Si", 0.8333, 0.1667, 0.3872], ["C", 0.1667, 0.6667, 0.3731], ["C", 0.3333, 0.0, 0.3731], ["C", 0.1667, 0.1667, 0.3731], ["C", 0.3333, 0.5, 0.3731], ["C", 0.5, 0.8333, 0.3731], ["C", 0.5, 0.3333, 0.3731], ["C", 0.6667, 0.6667, 0.3731], ["C", 0.8333, 0.0, 0.3731], ["C", 0.6667, 0.1667, 0.3731], ["C", 0.8333, 0.5, 0.3731], ["C", 0.0, 0.8333, 0.3731], ["C", 0.0, 0.3333, 0.3731], ["H", 0.1667, 0.6667, 0.3492], ["H", 0.3333, 0.0, 0.3492], ["H", 0.1667, 0.1667, 0.3492], ["H", 0.3333, 0.5, 0.3492], ["H", 0.5, 0.8333, 0.3492], ["H", 0.5, 0.3333, 0.3492], ["H", 0.6667, 0.6667, 0.3492], ["H", 0.8333, 0.0, 0.3492], ["H", 0.6667, 0.1667, 0.3492], ["H", 0.8333, 0.5, 0.3492], ["H", 0.0, 0.8333, 0.3492], ["H", 0.0, 0.3333, 0.3492], ["Si", 0.998, 0.5021, 0.9987], ["Si", 0.1678, 0.8434, 0.9984], ["Si", 0.0021, 0.0049, 0.9997], ["Si", 0.1659, 0.3369, 0.0019], ["Si", 0.3332, 0.6661, 0.9987], ["Si", 0.3392, 0.1719, 0.9999], ["Si", 0.4964, 0.5011, 0.9987], ["Si", 0.6653, 0.8332, 0.9994], ["Si", 0.5014, 0.001, 0.9997], ["Si", 0.6685, 0.3355, 0.0014], ["Si", 0.8329, 0.6678, 0.9985], ["Si", 0.8344, 0.1683, 0.0002], ["C", 0.1673, 0.6722, 0.0123], ["C", 0.3362, 0.0041, 0.0136], ["C", 0.17, 0.1696, 0.0139], ["C", 0.3337, 0.5022, 0.0146], ["C", 0.4991, 0.8336, 0.0136], ["C", 0.5015, 0.3376, 0.0139], ["C", 0.6647, 0.6663, 0.0131], ["C", 0.834, 0.001, 0.0136], ["C", 0.6675, 0.1675, 0.0143], ["C", 0.8335, 0.5025, 0.014], ["C", 0.9996, 0.8364, 0.0132], ["C", 0.9982, 0.3353, 0.0141], ["Si", 0.1669, 0.668, 0.0552], ["Si", 0.3337, 0.0003, 0.056], ["Si", 0.1674, 0.1669, 0.0562], ["Si", 0.334, 0.501, 0.0563], ["Si", 0.4995, 0.8331, 0.0558], ["Si", 0.5001, 0.3344, 0.0562], ["Si", 0.6661, 0.6663, 0.0556], ["Si", 0.8334, 0.9999, 0.056], ["Si", 0.6669, 0.1666, 0.0563], ["Si", 0.8337, 0.5008, 0.056], ["Si", 0.9998, 0.8336, 0.0557], ["Si", 0.9993, 0.3338, 0.0562], ["C", 0.1667, 0.5, 0.0702], ["C", 0.3333, 0.8333, 0.0702], ["C", 0.1667, 1.0, 0.0702], ["C", 0.3333, 0.3333, 0.0702], ["C", 0.5, 0.6667, 0.0702], ["C", 0.5, 0.1667, 0.0702], ["C", 0.6667, 0.5, 0.0702], ["C", 0.8333, 0.8333, 0.0702], ["C", 0.6667, 1.0, 0.0702], ["C", 0.8333, 0.3333, 0.0702], ["C", 0.0, 0.6667, 0.0702], ["C", 0.0, 0.1667, 0.0702], ["Si", 0.1667, 0.5, 0.1125], ["Si", 0.3333, 0.8333, 0.1125], ["Si", 0.1667, 1.0, 0.1125], ["Si", 0.3333, 0.3333, 0.1125], ["Si", 0.5, 0.6667, 0.1125], ["Si", 0.5, 0.1667, 0.1125], ["Si", 0.6667, 0.5, 0.1125], ["Si", 0.8333, 0.8333, 0.1125], ["Si", 0.6667, 1.0, 0.1125], ["Si", 0.8333, 0.3333, 0.1125], ["Si", 0.0, 0.6667, 0.1125], ["Si", 0.0, 0.1667, 0.1125], ["C", 0.1667, 0.6667, 0.1266], ["C", 0.3333, 0.0, 0.1266], ["C", 0.1667, 0.1667, 0.1266], ["C", 0.3333, 0.5, 0.1266], ["C", 0.5, 0.8333, 0.1266], ["C", 0.5, 0.3333, 0.1266], ["C", 0.6667, 0.6667, 0.1266], ["C", 0.8333, 0.0, 0.1266], ["C", 0.6667, 0.1667, 0.1266], ["C", 0.8333, 0.5, 0.1266], ["C", 0.0, 0.8333, 0.1266], ["C", 0.0, 0.3333, 0.1266], ["Si", 0.1667, 0.6667, 0.1687], ["Si", 0.3333, 0.0, 0.1687], ["Si", 0.1667, 0.1667, 0.1687], ["Si", 0.3333, 0.5, 0.1687], ["Si", 0.5, 0.8333, 0.1687], ["Si", 0.5, 0.3333, 0.1687], ["Si", 0.6667, 0.6667, 0.1687], ["Si", 0.8333, 0.0, 0.1687], ["Si", 0.6667, 0.1667, 0.1687], ["Si", 0.8333, 0.5, 0.1687], ["Si", 0.0, 0.8333, 0.1687], ["Si", 0.0, 0.3333, 0.1687], ["C", 1.0, 0.5, 0.1827], ["C", 0.1667, 0.8333, 0.1827], ["C", 0.0, 0.0, 0.1827], ["C", 0.1667, 0.3333, 0.1827], ["C", 0.3333, 0.6667, 0.1827], ["C", 0.3333, 0.1667, 0.1827], ["C", 0.5, 0.5, 0.1827], ["C", 0.6667, 0.8333, 0.1827], ["C", 0.5, 1.0, 0.1827], ["C", 0.6667, 0.3333, 0.1827], ["C", 0.8333, 0.6667, 0.1827], ["C", 0.8333, 0.1667, 0.1827], ["Si", 1.0, 0.5, 0.225], ["Si", 0.1667, 0.8333, 0.225], ["Si", 0.0, 0.0, 0.225], ["Si", 0.1667, 0.3333, 0.225], ["Si", 0.3333, 0.6667, 0.225], ["Si", 0.3333, 0.1667, 0.225], ["Si", 0.5, 0.5, 0.225], ["Si", 0.6667, 0.8333, 0.225], ["Si", 0.5, 1.0, 0.225], ["Si", 0.6667, 0.3333, 0.225], ["Si", 0.8333, 0.6667, 0.225], ["Si", 0.8333, 0.1667, 0.225], ["C", 0.1667, 0.6667, 0.2391], ["C", 0.3333, 0.0, 0.2391], ["C", 0.1667, 0.1667, 0.2391], ["C", 0.3333, 0.5, 0.2391], ["C", 0.5, 0.8333, 0.2391], ["C", 0.5, 0.3333, 0.2391], ["C", 0.6667, 0.6667, 0.2391], ["C", 0.8333, 0.0, 0.2391], ["C", 0.6667, 0.1667, 0.2391], ["C", 0.8333, 0.5, 0.2391], ["C", 0.0, 0.8333, 0.2391], ["C", 0.0, 0.3333, 0.2391], ["H", 0.1667, 0.6667, 0.263], ["H", 0.3333, 0.0, 0.263], ["H", 0.1667, 0.1667, 0.263], ["H", 0.3333, 0.5, 0.263], ["H", 0.5, 0.8333, 0.263], ["H", 0.5, 0.3333, 0.263], ["H", 0.6667, 0.6667, 0.263], ["H", 0.8333, 0.0, 0.263], ["H", 0.6667, 0.1667, 0.263], ["H", 0.8333, 0.5, 0.263], ["H", 0.0, 0.8333, 0.263], ["H", 0.0, 0.3333, 0.263], ["O", 0.995, 0.5041, 0.9629], ["Nb", 0.4511, 0.0141, 0.8845], ["O", 0.7085, 0.0442, 0.7007], ["Nb", 0.068, 0.8306, 0.8642], ["N", 0.9127, 0.318, 0.7165], ["O", 0.481, 0.4953, 0.9613], ["O", 0.1304, 0.7377, 0.7047], ["Nb", 0.7352, 0.7906, 0.7402], ["O", 0.0621, 0.9333, 0.7776], ["O", 0.4085, 0.1963, 0.7844], ["Y", 0.3197, 0.3578, 0.6801], ["O", 0.3957, 0.8242, 0.8985], ["O", 0.6805, 0.1596, 0.7973], ["N", 0.663, 0.8407, 0.9608], ["O", 0.2654, 0.9247, 0.8506], ["O", 0.6797, 0.6073, 0.7609], ["O", 0.3987, 0.5008, 0.7907], ["Nb", 0.1635, 0.0219, 0.9368], ["N", 0.5153, 0.5148, 0.6526], ["Y", 0.725, 0.2905, 0.6849], ["Nb", 0.687, 0.619, 0.6761], ["Nb", 0.7803, 0.223, 0.8335], ["O", 0.6656, 0.8421, 0.648], ["O", 0.4629, 0.2689, 0.8451], ["O", 0.6662, 0.3487, 0.6462], ["Y", 0.9764, 0.0518, 0.8014], ["N", 0.1991, 0.5141, 0.9059], ["Y", 0.7431, 0.1364, 0.7508], ["Y", 0.7739, 0.8796, 0.8628], ["O", 0.4051, 0.7733, 0.8011], ["Nb", 0.5632, 0.8876, 0.6787], ["Nb", 0.5371, 0.6954, 0.8099], ["O", 0.8287, 0.1916, 0.6485], ["O", 0.6629, 0.3111, 0.7482], ["O", 0.089, 0.7021, 0.8938], ["Y", 0.6845, 0.4866, 0.8605], ["Nb", 0.4351, 0.1897, 0.7395], ["O", 0.9167, 0.8117, 0.726], ["O", 0.0254, 0.2727, 0.7702], ["O", 0.8256, 0.1548, 0.9631], ["O", 0.7334, 0.8224, 0.8092], ["N", 0.5022, 0.9862, 0.6525], ["O", 0.7707, 0.695, 0.884], ["O", 0.7137, 0.4467, 0.808], ["O", 0.9587, 0.6516, 0.8446], ["O", 0.6569, 0.3244, 0.9648], ["Y", 0.3054, 0.9899, 0.6801], ["O", 0.0158, 0.5164, 0.6499], ["O", 0.1774, 0.8151, 0.6485], ["O", 0.1232, 0.2332, 0.7105], ["O", 0.0227, 0.025, 0.9628], ["O", 0.8525, 0.0988, 0.8389], ["Nb", 0.3809, 0.7774, 0.7528], ["O", 0.5134, 0.0076, 0.9628], ["O", 0.061, 0.9323, 0.902], ["N", 0.6492, 0.7513, 0.7025], ["O", 0.9916, 0.9344, 0.8428], ["Y", 0.0244, 0.507, 0.8675], ["O", 0.5333, 0.7611, 0.8509], ["O", 0.2428, 0.5647, 0.8466], ["Nb", 0.4005, 0.3338, 0.8142], ["O", 0.7272, 0.9483, 0.9045], ["Y", 0.9447, 0.1263, 0.678], ["O", 0.7151, 0.4967, 0.6994], ["O", 0.6004, 0.4043, 0.9096], ["O", 0.351, 0.0895, 0.9078], ["O", 0.5063, 0.1514, 0.7037], ["Y", 0.16, 0.6733, 0.938], ["O", 0.5612, 0.062, 0.8485], ["O", 0.8282, 0.6672, 0.9626], ["O", 0.2192, 0.5675, 0.7543], ["O", 0.3247, 0.1713, 0.6514], ["O", 0.7876, 0.3446, 0.8661], ["Nb", 0.0893, 0.3697, 0.7316], ["O", 0.1996, 0.258, 0.8168], ["O", 0.1674, 0.3456, 0.9658], ["O", 0.3282, 0.6508, 0.9623], ["O", 0.4078, 0.3309, 0.7254], ["O", 0.4973, 0.9932, 0.7563], ["O", 0.4018, 0.8076, 0.7076], ["O", 0.8379, 0.682, 0.6477], ["Nb", 0.2917, 0.4324, 0.9331], ["O", 0.823, 0.983, 0.7561], ["O", 0.2399, 0.8246, 0.7698], ["O", 0.5442, 0.7529, 0.7607], ["Nb", 0.3657, 0.6435, 0.881], ["O", 0.2127, 0.5071, 0.6964], ["Y", 0.4247, 0.9986, 0.8065], ["Nb", 0.0828, 0.8305, 0.7482], ["Nb", 0.1718, 0.6373, 0.6761], ["O", 0.2418, 0.2593, 0.918], ["O", 0.9636, 0.3812, 0.8227], ["Nb", 0.7593, 0.4926, 0.7693], ["O", 0.534, 0.5317, 0.8342], ["O", 0.9963, 0.0004, 0.6495], ["O", 0.2479, 0.0191, 0.7281], ["O", 0.3378, 0.6809, 0.6495], ["O", 0.3525, 0.1757, 0.9625], ["O", 0.9547, 0.6206, 0.7616], ["O", 0.4655, 0.5731, 0.9037], ["Nb", 0.6786, 0.0017, 0.9404], ["Nb", 0.533, 0.2398, 0.932], ["N", 0.6069, 0.1315, 0.9103], ["Y", 0.6802, 0.6598, 0.9305], ["Y", 0.1767, 0.4615, 0.8005], ["N", 0.1709, 0.8747, 0.9595], ["O", 0.1454, 0.3127, 0.649]]}, "structure_after_r2scan": {"lattice_angstrom": [[9.228, 5.328, 0.0], [-9.228, 5.328, 0.0], [0.0, 0.0, 44.766]], "sites_fractional": [["Si", 0.0002, 0.4994, 0.6118], ["Si", 0.1667, 0.8276, 0.6121], ["Si", 0.0007, 0.9978, 0.6131], ["Si", 0.1603, 0.3264, 0.6125], ["Si", 0.3345, 0.6664, 0.6118], ["Si", 0.3312, 0.1667, 0.6137], ["Si", 0.501, 0.5002, 0.6136], ["Si", 0.6679, 0.8348, 0.6108], ["Si", 0.4996, 0.998, 0.6135], ["Si", 0.6651, 0.3349, 0.6112], ["Si", 0.8353, 0.668, 0.6113], ["Si", 0.8301, 0.1699, 0.6121], ["C", 0.1674, 0.6638, 0.5977], ["C", 0.3328, 0.9994, 0.5998], ["C", 0.1659, 0.1643, 0.5982], ["C", 0.3314, 0.4973, 0.5997], ["C", 0.4997, 0.8328, 0.598], ["C", 0.4969, 0.3327, 0.5985], ["C", 0.667, 0.6668, 0.5982], ["C", 0.8347, 0.0024, 0.5986], ["C", 0.6631, 0.1656, 0.5982], ["C", 0.835, 0.501, 0.598], ["C", 0.0022, 0.8327, 0.5984], ["C", 0.9985, 0.3332, 0.5981], ["Si", 0.1666, 0.6658, 0.5557], ["Si", 0.3335, 0.0004, 0.5566], ["Si", 0.1667, 0.1661, 0.5562], ["Si", 0.333, 0.4992, 0.5565], ["Si", 0.4998, 0.8334, 0.5558], ["Si", 0.4986, 0.333, 0.5563], ["Si", 0.6664, 0.6662, 0.556], ["Si", 0.8339, 0.0007, 0.5562], ["Si", 0.6655, 0.1658, 0.5561], ["Si", 0.834, 0.5003, 0.5559], ["Si", 0.0007, 0.8335, 0.5561], ["Si", 0.9997, 0.3333, 0.556], ["C", 0.1667, 0.5, 0.542], ["C", 0.3333, 0.8333, 0.542], ["C", 0.1667, 1.0, 0.542], ["C", 0.3333, 0.3333, 0.542], ["C", 0.5, 0.6667, 0.542], ["C", 0.5, 0.1667, 0.542], ["C", 0.6667, 0.5, 0.542], ["C", 0.8333, 0.8333, 0.542], ["C", 0.6667, 1.0, 0.542], ["C", 0.8333, 0.3333, 0.542], ["C", 0.0, 0.6667, 0.542], ["C", 0.0, 0.1667, 0.542], ["Si", 0.1667, 0.5, 0.4997], ["Si", 0.3333, 0.8333, 0.4997], ["Si", 0.1667, 1.0, 0.4997], ["Si", 0.3333, 0.3333, 0.4997], ["Si", 0.5, 0.6667, 0.4997], ["Si", 0.5, 0.1667, 0.4997], ["Si", 0.6667, 0.5, 0.4997], ["Si", 0.8333, 0.8333, 0.4997], ["Si", 0.6667, 1.0, 0.4997], ["Si", 0.8333, 0.3333, 0.4997], ["Si", 0.0, 0.6667, 0.4997], ["Si", 0.0, 0.1667, 0.4997], ["C", 0.1667, 0.6667, 0.4856], ["C", 0.3333, 0.0, 0.4856], ["C", 0.1667, 0.1667, 0.4856], ["C", 0.3333, 0.5, 0.4856], ["C", 0.5, 0.8333, 0.4856], ["C", 0.5, 0.3333, 0.4856], ["C", 0.6667, 0.6667, 0.4856], ["C", 0.8333, 0.0, 0.4856], ["C", 0.6667, 0.1667, 0.4856], ["C", 0.8333, 0.5, 0.4856], ["C", 0.0, 0.8333, 0.4856], ["C", 0.0, 0.3333, 0.4856], ["Si", 0.1667, 0.6667, 0.4434], ["Si", 0.3333, 0.0, 0.4434], ["Si", 0.1667, 0.1667, 0.4434], ["Si", 0.3333, 0.5, 0.4434], ["Si", 0.5, 0.8333, 0.4434], ["Si", 0.5, 0.3333, 0.4434], ["Si", 0.6667, 0.6667, 0.4434], ["Si", 0.8333, 0.0, 0.4434], ["Si", 0.6667, 0.1667, 0.4434], ["Si", 0.8333, 0.5, 0.4434], ["Si", 0.0, 0.8333, 0.4434], ["Si", 0.0, 0.3333, 0.4434], ["C", 1.0, 0.5, 0.4295], ["C", 0.1667, 0.8333, 0.4295], ["C", 0.0, 0.0, 0.4295], ["C", 0.1667, 0.3333, 0.4295], ["C", 0.3333, 0.6667, 0.4295], ["C", 0.3333, 0.1667, 0.4295], ["C", 0.5, 0.5, 0.4295], ["C", 0.6667, 0.8333, 0.4295], ["C", 0.5, 1.0, 0.4295], ["C", 0.6667, 0.3333, 0.4295], ["C", 0.8333, 0.6667, 0.4295], ["C", 0.8333, 0.1667, 0.4295], ["Si", 1.0, 0.5, 0.3872], ["Si", 0.1667, 0.8333, 0.3872], ["Si", 0.0, 0.0, 0.3872], ["Si", 0.1667, 0.3333, 0.3872], ["Si", 0.3333, 0.6667, 0.3872], ["Si", 0.3333, 0.1667, 0.3872], ["Si", 0.5, 0.5, 0.3872], ["Si", 0.6667, 0.8333, 0.3872], ["Si", 0.5, 1.0, 0.3872], ["Si", 0.6667, 0.3333, 0.3872], ["Si", 0.8333, 0.6667, 0.3872], ["Si", 0.8333, 0.1667, 0.3872], ["C", 0.1667, 0.6667, 0.3731], ["C", 0.3333, 0.0, 0.3731], ["C", 0.1667, 0.1667, 0.3731], ["C", 0.3333, 0.5, 0.3731], ["C", 0.5, 0.8333, 0.3731], ["C", 0.5, 0.3333, 0.3731], ["C", 0.6667, 0.6667, 0.3731], ["C", 0.8333, 0.0, 0.3731], ["C", 0.6667, 0.1667, 0.3731], ["C", 0.8333, 0.5, 0.3731], ["C", 0.0, 0.8333, 0.3731], ["C", 0.0, 0.3333, 0.3731], ["H", 0.1667, 0.6667, 0.3492], ["H", 0.3333, 0.0, 0.3492], ["H", 0.1667, 0.1667, 0.3492], ["H", 0.3333, 0.5, 0.3492], ["H", 0.5, 0.8333, 0.3492], ["H", 0.5, 0.3333, 0.3492], ["H", 0.6667, 0.6667, 0.3492], ["H", 0.8333, 0.0, 0.3492], ["H", 0.6667, 0.1667, 0.3492], ["H", 0.8333, 0.5, 0.3492], ["H", 0.0, 0.8333, 0.3492], ["H", 0.0, 0.3333, 0.3492], ["Si", 0.9973, 0.4993, 0.9989], ["Si", 0.167, 0.8393, 0.9989], ["Si", 0.0021, 0.0022, 1.0], ["Si", 0.1659, 0.3346, 0.002], ["Si", 0.3331, 0.6641, 0.999], ["Si", 0.3383, 0.1683, 0.0], ["Si", 0.4963, 0.4992, 0.9988], ["Si", 0.6645, 0.8314, 0.0008], ["Si", 0.5018, 0.9992, 0.0001], ["Si", 0.6679, 0.3331, 0.0012], ["Si", 0.8314, 0.6658, 0.9986], ["Si", 0.8338, 0.1653, 0.0003], ["C", 0.1668, 0.6692, 0.0125], ["C", 0.3358, 0.0014, 0.0136], ["C", 0.1697, 0.1675, 0.0138], ["C", 0.3334, 0.5001, 0.0146], ["C", 0.498, 0.8319, 0.0141], ["C", 0.501, 0.3353, 0.0136], ["C", 0.6642, 0.6643, 0.0135], ["C", 0.8346, 0.9995, 0.0139], ["C", 0.6678, 0.166, 0.0143], ["C", 0.8329, 0.5006, 0.0138], ["C", 0.9989, 0.8339, 0.0133], ["C", 0.9981, 0.3328, 0.014], ["Si", 0.1667, 0.6675, 0.0554], ["Si", 0.3337, 0.9998, 0.056], ["Si", 0.1675, 0.1665, 0.0562], ["Si", 0.334, 0.5005, 0.0563], ["Si", 0.4991, 0.8327, 0.0561], ["Si", 0.4999, 0.334, 0.0561], ["Si", 0.6658, 0.6657, 0.0558], ["Si", 0.8337, 0.9997, 0.0562], ["Si", 0.667, 0.1664, 0.0563], ["Si", 0.8333, 0.5003, 0.0559], ["Si", 0.9996, 0.8331, 0.0557], ["Si", 0.9991, 0.3332, 0.0562], ["C", 0.1667, 0.5, 0.0702], ["C", 0.3333, 0.8333, 0.0702], ["C", 0.1667, 1.0, 0.0702], ["C", 0.3333, 0.3333, 0.0702], ["C", 0.5, 0.6667, 0.0702], ["C", 0.5, 0.1667, 0.0702], ["C", 0.6667, 0.5, 0.0702], ["C", 0.8333, 0.8333, 0.0702], ["C", 0.6667, 1.0, 0.0702], ["C", 0.8333, 0.3333, 0.0702], ["C", 0.0, 0.6667, 0.0702], ["C", 0.0, 0.1667, 0.0702], ["Si", 0.1667, 0.5, 0.1125], ["Si", 0.3333, 0.8333, 0.1125], ["Si", 0.1667, 1.0, 0.1125], ["Si", 0.3333, 0.3333, 0.1125], ["Si", 0.5, 0.6667, 0.1125], ["Si", 0.5, 0.1667, 0.1125], ["Si", 0.6667, 0.5, 0.1125], ["Si", 0.8333, 0.8333, 0.1125], ["Si", 0.6667, 1.0, 0.1125], ["Si", 0.8333, 0.3333, 0.1125], ["Si", 0.0, 0.6667, 0.1125], ["Si", 0.0, 0.1667, 0.1125], ["C", 0.1667, 0.6667, 0.1266], ["C", 0.3333, 0.0, 0.1266], ["C", 0.1667, 0.1667, 0.1266], ["C", 0.3333, 0.5, 0.1266], ["C", 0.5, 0.8333, 0.1266], ["C", 0.5, 0.3333, 0.1266], ["C", 0.6667, 0.6667, 0.1266], ["C", 0.8333, 0.0, 0.1266], ["C", 0.6667, 0.1667, 0.1266], ["C", 0.8333, 0.5, 0.1266], ["C", 0.0, 0.8333, 0.1266], ["C", 0.0, 0.3333, 0.1266], ["Si", 0.1667, 0.6667, 0.1687], ["Si", 0.3333, 0.0, 0.1687], ["Si", 0.1667, 0.1667, 0.1687], ["Si", 0.3333, 0.5, 0.1687], ["Si", 0.5, 0.8333, 0.1687], ["Si", 0.5, 0.3333, 0.1687], ["Si", 0.6667, 0.6667, 0.1687], ["Si", 0.8333, 0.0, 0.1687], ["Si", 0.6667, 0.1667, 0.1687], ["Si", 0.8333, 0.5, 0.1687], ["Si", 0.0, 0.8333, 0.1687], ["Si", 0.0, 0.3333, 0.1687], ["C", 1.0, 0.5, 0.1827], ["C", 0.1667, 0.8333, 0.1827], ["C", 0.0, 0.0, 0.1827], ["C", 0.1667, 0.3333, 0.1827], ["C", 0.3333, 0.6667, 0.1827], ["C", 0.3333, 0.1667, 0.1827], ["C", 0.5, 0.5, 0.1827], ["C", 0.6667, 0.8333, 0.1827], ["C", 0.5, 1.0, 0.1827], ["C", 0.6667, 0.3333, 0.1827], ["C", 0.8333, 0.6667, 0.1827], ["C", 0.8333, 0.1667, 0.1827], ["Si", 1.0, 0.5, 0.225], ["Si", 0.1667, 0.8333, 0.225], ["Si", 0.0, 0.0, 0.225], ["Si", 0.1667, 0.3333, 0.225], ["Si", 0.3333, 0.6667, 0.225], ["Si", 0.3333, 0.1667, 0.225], ["Si", 0.5, 0.5, 0.225], ["Si", 0.6667, 0.8333, 0.225], ["Si", 0.5, 1.0, 0.225], ["Si", 0.6667, 0.3333, 0.225], ["Si", 0.8333, 0.6667, 0.225], ["Si", 0.8333, 0.1667, 0.225], ["C", 0.1667, 0.6667, 0.2391], ["C", 0.3333, 0.0, 0.2391], ["C", 0.1667, 0.1667, 0.2391], ["C", 0.3333, 0.5, 0.2391], ["C", 0.5, 0.8333, 0.2391], ["C", 0.5, 0.3333, 0.2391], ["C", 0.6667, 0.6667, 0.2391], ["C", 0.8333, 0.0, 0.2391], ["C", 0.6667, 0.1667, 0.2391], ["C", 0.8333, 0.5, 0.2391], ["C", 0.0, 0.8333, 0.2391], ["C", 0.0, 0.3333, 0.2391], ["H", 0.1667, 0.6667, 0.263], ["H", 0.3333, 0.0, 0.263], ["H", 0.1667, 0.1667, 0.263], ["H", 0.3333, 0.5, 0.263], ["H", 0.5, 0.8333, 0.263], ["H", 0.5, 0.3333, 0.263], ["H", 0.6667, 0.6667, 0.263], ["H", 0.8333, 0.0, 0.263], ["H", 0.6667, 0.1667, 0.263], ["H", 0.8333, 0.5, 0.263], ["H", 0.0, 0.8333, 0.263], ["H", 0.0, 0.3333, 0.263], ["O", 0.9949, 0.5001, 0.9631], ["Nb", 0.4445, 0.9979, 0.8839], ["O", 0.6992, 0.0268, 0.7003], ["Nb", 0.0587, 0.8084, 0.8644], ["N", 0.9046, 0.3004, 0.7159], ["O", 0.4823, 0.4946, 0.9613], ["O", 0.1306, 0.7241, 0.7051], ["Nb", 0.7332, 0.7651, 0.7401], ["O", 0.052, 0.9048, 0.7782], ["O", 0.4018, 0.1703, 0.7854], ["Y", 0.3139, 0.3453, 0.6798], ["O", 0.3924, 0.8068, 0.8967], ["O", 0.677, 0.1212, 0.7967], ["N", 0.6585, 0.8372, 0.9626], ["O", 0.2554, 0.9016, 0.8506], ["O", 0.6793, 0.5869, 0.7659], ["O", 0.3875, 0.4735, 0.7908], ["Nb", 0.1589, 0.0085, 0.9368], ["N", 0.5088, 0.5051, 0.6525], ["Y", 0.7126, 0.2649, 0.6837], ["Nb", 0.6822, 0.597, 0.6757], ["Nb", 0.7752, 0.2054, 0.8329], ["O", 0.6654, 0.8394, 0.6478], ["O", 0.4487, 0.2551, 0.8471], ["O", 0.6678, 0.3486, 0.6467], ["Y", 0.9695, 0.0302, 0.8021], ["N", 0.1996, 0.5011, 0.9062], ["Y", 0.7388, 0.1151, 0.7501], ["Y", 0.7662, 0.8593, 0.8625], ["O", 0.4001, 0.744, 0.7999], ["Nb", 0.5553, 0.8743, 0.6775], ["Nb", 0.5402, 0.6716, 0.8079], ["O", 0.8256, 0.183, 0.6485], ["O", 0.6533, 0.287, 0.7495], ["O", 0.0814, 0.6819, 0.8939], ["Y", 0.6801, 0.465, 0.8617], ["Nb", 0.4263, 0.1692, 0.7402], ["O", 0.9101, 0.7747, 0.7267], ["O", 0.0149, 0.2526, 0.7694], ["O", 0.8241, 0.1478, 0.963], ["O", 0.734, 0.8123, 0.8079], ["N", 0.4988, 0.9816, 0.6529], ["O", 0.7679, 0.6772, 0.8837], ["O", 0.7189, 0.4039, 0.8092], ["O", 0.949, 0.6284, 0.8452], ["O", 0.6561, 0.3182, 0.9646], ["Y", 0.2932, 0.9811, 0.6798], ["O", 0.0146, 0.5087, 0.6496], ["O", 0.1736, 0.8076, 0.6485], ["O", 0.1153, 0.2151, 0.7096], ["O", 0.0226, 0.0189, 0.9629], ["O", 0.846, 0.0814, 0.8403], ["Nb", 0.3776, 0.7517, 0.752], ["O", 0.5163, 0.0062, 0.963], ["O", 0.0557, 0.9142, 0.9023], ["N", 0.6508, 0.7328, 0.7023], ["O", 0.9827, 0.9131, 0.8427], ["Y", 0.0194, 0.4854, 0.868], ["O", 0.5285, 0.7314, 0.849], ["O", 0.2346, 0.5424, 0.8466], ["Nb", 0.3913, 0.3092, 0.814], ["O", 0.7204, 0.9128, 0.9064], ["Y", 0.936, 0.1098, 0.6776], ["O", 0.6977, 0.4711, 0.7004], ["O", 0.5876, 0.3732, 0.9089], ["O", 0.3458, 0.0705, 0.9084], ["O", 0.4956, 0.1325, 0.7041], ["Y", 0.1598, 0.6644, 0.9381], ["O", 0.5541, 0.0513, 0.8476], ["O", 0.8231, 0.6658, 0.9626], ["O", 0.2147, 0.5459, 0.7535], ["O", 0.3242, 0.1656, 0.6512], ["O", 0.7834, 0.3224, 0.8665], ["Nb", 0.0803, 0.35, 0.7311], ["O", 0.1908, 0.2354, 0.8168], ["O", 0.1686, 0.3418, 0.9657], ["O", 0.3296, 0.6508, 0.9626], ["O", 0.3952, 0.3078, 0.7268], ["O", 0.4907, 0.965, 0.7557], ["O", 0.3988, 0.7814, 0.7073], ["O", 0.8367, 0.6745, 0.6481], ["Nb", 0.2949, 0.4207, 0.9333], ["O", 0.8187, 0.9585, 0.7535], ["O", 0.2355, 0.7981, 0.77], ["O", 0.5387, 0.7225, 0.7598], ["Nb", 0.361, 0.6243, 0.8805], ["O", 0.2045, 0.4912, 0.696], ["Y", 0.422, 0.9691, 0.8059], ["Nb", 0.0788, 0.8045, 0.7492], ["Nb", 0.1699, 0.6251, 0.6759], ["O", 0.2402, 0.2474, 0.918], ["O", 0.9601, 0.3604, 0.8227], ["Nb", 0.7572, 0.4671, 0.7711], ["O", 0.5487, 0.5129, 0.8301], ["O", 0.9991, 0.994, 0.6493], ["O", 0.239, 0.9967, 0.7292], ["O", 0.3383, 0.6769, 0.6494], ["O", 0.3501, 0.1667, 0.9625], ["O", 0.9527, 0.5912, 0.7626], ["O", 0.4663, 0.5594, 0.9031], ["Nb", 0.679, 0.9931, 0.9405], ["Nb", 0.5292, 0.2185, 0.9329], ["N", 0.6014, 0.108, 0.9095], ["Y", 0.6832, 0.6737, 0.9306], ["Y", 0.172, 0.4436, 0.8003], ["N", 0.1689, 0.8663, 0.9599], ["O", 0.1434, 0.3054, 0.6488]]}, "definitions": "The barrier for holes is the channel's valence edge less the insulator's, and that for electrons is the insulator's conduction edge less the channel's. By our own rule, the glass's valence edge passes over one filled level for every 20 anions, which in oxides usually puts it 0.2 to 0.7 eV under the highest, and with nitrogen can put it further. Its conduction edge passes over up to as many empty levels that are spread over fewer than ten atoms.", "run_times": ["r²SCAN and HSE06 on the channel's crystal (8 atoms): 8 s on 16 vCPUs (Intel Xeon).", "melt, quench and vibrations of the glass with PET-MAD, 6 runs (105 atoms): 1,678 to 1,770 s each on 4 vCPUs (AMD EPYC).", "r²SCAN relaxation of the glass in the DFT code, 6 runs (105 atoms): 185 to 627 s each on 16 vCPUs (AMD EPYC, Intel Xeon).", "levels of the glass in the DFT code, once with HSE06 and twice with dielectric-dependent PBE0, 6 runs (105 atoms): 272 to 821 s each on 16 vCPUs (AMD EPYC, Intel Xeon).", "melt and quench of the insulator on the channel with PET-MAD, 10 runs (275 atoms): 678 to 1,442 s each on 16 vCPUs (AMD EPYC, Intel Xeon).", "r²SCAN relaxation of the stack in the DFT code, 10 runs (371 atoms): 176 to 492 s each on 16 vCPUs (AMD EPYC, Intel Xeon)."]}